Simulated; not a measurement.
{"formula": "ZrO2", "space_group": "P4_2/nmc", "property": "point defect", "of": {"defect": "interstitial As"}, "method": {"name": "r²SCAN supercell at one k-point, searched from several starting structures in PBEsol, corrected for its size, and set against HSE06's band edges", "program": "VASP 6.6.1, with our DFT code for the band edges and the permittivity, and pydefect 0.10.1 for the correction", "known_error": "This sort of defect wasn't checked systematically, but donors' levels deeper than 0.1 eV were 0.4 eV from measured ones on average, and anion vacancies' 0.6 eV; formation energies were 0.5 eV off for Schottky and Frenkel pairs, nearly all in halides, and a like calculation of neutral oxygen vacancies was 0.8 eV off."}, "notes": ["Charges from +5 to −3 were calculated, in a supercell of 60 atoms whose images lie 9.6 Å apart. There, at one mean-value k-point, away from Γ, VASP relaxed 30 defect structures with PBEsol, and then, with r²SCAN, the best at each charge that the defect held. A relaxation stops, often at its first step in the second functional, once it is predicted to gain under 4 meV more in the first or 8 meV in the second, and that gain is counted. One that runs out of steps may have up to 50 meV left. The size correction (after Kumagai and Oba) uses a static permittivity of 18 to 75 by axis.", "Each charge's spin was chosen at a k-point that splits degenerate levels, and in PBEsol unless another came close there, so a higher one may be the true one. Only its likeliest places were calculated, so a lower one may have been missed. Only the nearest neighbours are listed, so longer bonds may be left out.", "The remaining notes are on the crystal's structure and ground state.", "The gap in r²SCAN is typically 20 to 30% too narrow, by our tests."], "caution": "Some of these results are doubtful; see the notes after them.", "structure": {"origin_choice": 2, "cell": {"a": 3.601, "c": 5.228}, "sites": [["Zr", "2a", 0.75, 0.25, 0.75], ["O", "4d", 0.25, 0.25, 0.0532]], "relaxed_in": "r²SCAN", "starting_structure": "a calculated one from the Materials Project"}, "values": {"stable_charges": null, "transition_levels": null, "formation_energy_with_fermi_level_at_valence_band_top_eV": null, "formation_energy_with_fermi_level_in_mid_gap_eV": null}, "ground_state": {"method": "r²SCAN", "program": "our DFT code", "energy_above_hull_meV_per_atom": 27, "magnetic_order": "none"}, "notes_on_the_results": {"notes": ["The band edges are HSE06's, by our DFT code, 5.7 eV apart. Aligned by the mean electrostatic potential, HSE06's valence-band top lies 0.73 eV below r²SCAN's, and its conduction-band bottom 0.39 eV above r²SCAN's, whose gap is 4.59 eV with the supercell's settings. Unless it is said below, a deep level stays put while those edges move, so its depth changes by that edge's shift.", "The defect's levels aren't settled, since at a charge of −1 and −3 the whole cell rearranged. Started from the same rearrangement, the perfect supercell gains nothing that matters in PBEsol, so the rearrangement is the defect's own, and reaches too far for this cell.", "The study goes on without counting those runs of the defect, so none of the numbers below is settled. As the Fermi level rises through the gap, the defect's charge goes from +5 to +3, then +1, then −2, then −3. (+5/+3) lies 2.85 eV above the valence-band top and 2.86 eV below the conduction-band bottom. It takes more than one electron at once (negative U), and there the charge +4 lies 0.77 eV higher. (+3/+1) lies 3.85 eV above the valence-band top and 1.86 eV below the conduction-band bottom. It takes more than one electron at once (negative U), and there the charge +2 lies 0.64 eV higher. (+1/−2) lies 3.95 eV above the valence-band top and 1.76 eV below the conduction-band bottom. It takes more than one electron at once (negative U), and there the charge 0 lies 0.26 eV higher and −1 lies 0.01 eV higher. (−2/−3) lies 4.50 eV above the valence-band top and 1.20 eV below the conduction-band bottom.", "At a charge of −3, it has 6 Zr at 2.59 to 2.76 Å and 8 O at 2.60 to 2.69 Å, and 4 O atoms have moved 0.7 to 0.9 Å away from it. At a charge of −2, with one unpaired electron and 68% of the atoms' spin on one As, one O and two Zr, it has 7 O at 2.33 to 2.79 Å and 5 Zr at 2.50 to 2.77 Å, and 2 O atoms have moved 1.0 to 1.3 Å away from it. At a charge of +1, it has 4 O at 1.94 to 2.25 Å, and one O atom has moved 0.7 Å off its site. At a charge of +3, it has 4 O at 1.78 to 1.94 Å, and one Zr atom has moved 1.6 Å away from it. At a charge of +5, it has 6 O at 1.80 to 1.85 Å, and one Zr atom has moved 0.9 Å away from it.", "Formation energy, not settled: 5.26 eV with the Fermi level in mid-gap (−9.00 eV at the valence-band top and 3.62 eV at the conduction-band bottom), under the conditions of growth that favour the defect most, with a chemical potential, counted from the element at 0 K, of 0.00 eV for As, in equilibrium with elemental As. Where the energy is below zero, the defect would form until it had moved the Fermi level.", "At a charge of −2 the defect can capture a hole from the valence-band top, which frees 3.94 eV. Its luminescence isn't settled, since its levels aren't, so these numbers are only for information. The atoms then rearrange, by 31.6 amu^½ Å in mass-weighted distance, and give 0.96 eV to phonons, so the emission peaks at 2.98 eV. Of that relaxation, 0.34 eV is the correction for the cell's size, mostly for the ions' polarisation beyond it. The motion and its forces are only those within the cell. An atom moves by 1.5 Å or more, so that distance is too long if a like site lies nearer. By the forces that set off that motion, the phonons' mean energy is 70 meV, and so the Huang–Rhys factor is 14. That makes the band 0.61 eV wide at half its height in the cold, and 0.65 eV at 300 K. The two states' parabolas cross 2.3 eV up, which is the classical barrier to capture without light. Any error in HSE06's gap passes into these energies. This capture is at the level (−1/−2), 3.94 eV above the valence-band top and 1.77 eV below the conduction-band bottom. That isn't among the levels above, since the state at a charge of −1 misses being stable by 0.01 eV where it comes nearest. In that state, it has 1 O at 1.88 Å, and one O atom has moved 1.5 Å away from it.", "At a charge of −1 and −3 at least one starting structure didn't settle, or rearranged the whole cell, and is left out. At a charge of +5 the correction for the cell's size is 2.4 eV. It takes the charge as a point, and hasn't been tested here at so high a charge, so what rests on that state is less sure than usual.", "These further numbers aren't settled. States at a charge of −1 and −3 aren't counted, since the whole cell rearranged. If they are counted, then by r²SCAN's own states, at +5, +4, +3, +2, +1, 0, −1, −2 and −3, (+3/−1) lies 2.06 eV below the conduction-band bottom, and (−1/−3) lies 1.43 eV below the conduction-band bottom.", "No functional gave this defect settled charges or levels, so there are none to compare. The defect wasn't calculated in DD-RSH-CAM.", "Across a series of dopants between the atoms in this crystal, r²SCAN, HSE06 and DD-RSH-CAM mostly agree on the trend of the levels that all three give as values. Among 11 dopants, 33 pairs of those levels have the same charges and lie at least 5% of the gap apart in some functional, and all three put 28 of these pairs in the same order. That leaves out any level that one of them doesn't settle, on which they may agree less. On whether a dopant can turn positive, negative, both or neither anywhere in the gap, they agree for 10 of the 11 whose stable charges all three give.", "The remaining notes are on the crystal's structure and ground state.", "The crystal lies 27 meV per atom above another structure of this formula, a measured one (COD 2300296) in space group P2_1/c."]}, "run_times": {"this_property": ["Our DFT code, r²SCAN single point (6 atoms, 150 k-points): 6 s on 4 vCPUs (Intel Xeon).", "Our DFT code, HSE06 single point with band energies (6 atoms, 72 k-points, bands at 4 k-points): 11 s on 16 vCPUs (AMD EPYC).", "Our DFT code, r²SCAN single point with band energies (6 atoms, 256 k-points, bands at 4 k-points): 9 s on 4 vCPUs (Intel Xeon).", "Our DFT code, r²SCAN DFPT Γ-point phonons, permittivity and Born charges with their ground state (6 atoms, 150 k-points, further k-points of its own for the field's response): 19 s on 4 vCPUs (AMD EPYC).", "pydefect, finite-size charge corrections, 42 runs: 1 to 4 s each on 4 vCPUs (AMD EPYC), summing to 92 s.", "Its runs, timed or not, include those on the perfect crystal, and any on an element, but not those behind its hull of competing phases."]}}